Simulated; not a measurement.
{"formula": "K2TlNpF8", "space_group": "I-4m2", "property": "refractive index and optical absorption", "method": {"name": "r²SCAN by independent particles, moved to HSE06's gap, without excitons, local fields, phonons or spin–orbit coupling", "program": "dft", "known_error": "We have no test on magnets, and in our tests on 54 other crystals with direct gaps over 1.2 eV, it missed the refractive index measured below the gap by 3% on average."}, "notes": ["Spin–orbit coupling, which is left out, splits a partly filled f shell, and may change the gap and this spectrum markedly.", "The onsets share the error of HSE06's gap. We have no test on such magnets, and in our tests on four magnetic dioxides of actinides HSE06 missed the measured gap by 0.3 eV on average.", "Coordinates of k are in the reciprocal axes of the conventional cell.", "The remaining notes are on the crystal's structure and ground state.", "A partly filled 5f shell has several states in r²SCAN, and a calculation can end in one that is up to 0.1 eV per atom above the lowest, with another gap and another ranking of the magnetic orders.", "The ground state's moments on neptunium are the spins alone, without the orbital moments that spin–orbit coupling brings. The real moments on neptunium, and their order, may be quite different, or they may vanish.", "r²SCAN puts the filled 5f levels of neptunium too high and the empty ones too low, so the real gap may be much wider than r²SCAN's, as it was by 1.5 to 2 eV in our tests of three dioxides.", "r²SCAN can choose the wrong magnetic order, or give one to a crystal that really has none."], "caution": "Some of these results are doubtful; see the notes after them.", "values": {"refractive_index_at_long_wavelengths": 1.72, "electronic_permittivity": 2.95, "refractive_index_at_589_nm": 1.79, "refractive_index_at_589_nm_by_polarisation": {"across c": 1.65, "along c": 2.05}, "birefringence_at_long_wavelengths": 0.067, "birefringence_at_589_nm": 0.403, "abbe_number": null, "onset_of_direct_absorption_at_1_per_μm_eV": 1.93, "onset_above_band_gap_eV": 0.05, "onset_of_direct_absorption_at_10_per_μm_eV": 2.49, "direct_absorption_at_589_nm_per_μm": 7.1, "efficiency_of_an_ideal_solar_cell_0.5_μm_thick_by_direct_absorption_percent": 21.2}, "structure": {"cell": {"a": 5.945, "c": 11.947}, "sites": [["K", "2a", 0, 0, 0], ["K", "2c", 0, 0.5, 0.25], ["Tl", "2b", 0, 0, 0.5], ["Np", "2d", 0, 0.5, 0.75], ["F", "16j", 0.2118, 0.2842, 0.8555]], "relaxed_in": "r²SCAN", "starting_structure": "a calculated one from the Alexandria database"}, "ground_state": {"method": "r²SCAN", "program": "dft", "energy_above_hull_meV_per_atom": 49, "magnetic_order": "ferromagnetic", "kind_of_order_is_decided_in_this_method": false}, "notes_on_the_results": {"notes": ["Every transition is moved up by 1.24 eV, which makes the least direct gap 1.93 eV, as in HSE06. The band gap in HSE06 is 1.88 eV, and without phonons nothing is absorbed between the two.", "The transition across r²SCAN's least direct gap, at the zone-boundary point k = (0.5, 0.5, 0), is weak: its Kane energy 2|p|²/m is 0.03 eV, as a mean over polarisations (0.05 across c and 0.00 along c). No transition at that point up to 3.0 eV higher has a mean Kane energy of 1 eV.", "The polarisations' onsets lie close together: their spread, from where one reaches 1 per μm to where all do, is 0.02 eV.", "Up to 9 eV, the mean ε₂, smoothed by 0.1 eV, has 11 peaks, of which the lowest in energy and the most prominent are 0.81 at 2.1 eV, 1.7 at 2.5 eV, 2.5 at 7.5 eV and 4.0 at 8.6 eV.", "Light of 589 nm lies above the direct gap, so the index there is the real part of a complex one, which we haven't tested and which can change fast with the wavelength. The mean index doesn't rise from 656 nm to 486, where it is 1.98 and 1.76, so it has no Abbe number.", "Sunlight (AM1.5G) offers 17.4 mA/cm² above the band gap of 1.88 eV, of which a film 500 nm thick on a mirror, with no reflection at its front, absorbs 14.6. With only the radiative loss of a perfect absorber with that gap, a film's efficiency would be 21.2%. That is as uncertain as the absorption near the edge.", "The shift exceeds the gap that it corrects, so the strength of the absorption near the edge is uncertain. Where that absorption is strong, the index is uncertain too, even at long wavelengths. In a magnet one shift for all transitions is crude, and those within an ion's own shell, which colour many such crystals, are missing. With Tl and Np, spin–orbit coupling could lower the edge by anything from almost nothing to about 1.2 eV, and no value from this spectrum is corrected for that. If p, d or f levels of Tl and Np form a band edge, spin–orbit coupling mixes them, which can brighten a weak or forbidden transition, though not one that parity forbids. r²SCAN misplaces the f levels of Np, so the transitions from or to them are unreliable.", "The remaining notes are on the crystal's structure and ground state.", "The magnetic order is undecided, since the lowest states are too close to rank with confidence.", "The gap depends on the order: in r²SCAN and on the same k-points, another state, with opposed spins and no net moment, has a gap that is 0.13 eV wider."]}, "run_times": {"this_property": ["HSE06 single point with band energies, with its SCF unconverged, 2 runs (12 atoms, 32 k-points, bands at 2 k-points, spin-polarised): 28 to 33 s each on 16 vCPUs.", "PBEsol+U single point, 2 runs (12 atoms, 16 k-points, spin-polarised): 5 to 6 s each on 4 vCPUs (AMD EPYC).", "PBEsol+U search for the lowest filling of the orbitals (12 atoms, 16 k-points, spin-polarised, light settings): 11 s on 4 vCPUs (AMD EPYC).", "HSE06 single point with band energies (12 atoms, 32 k-points, bands at 2 k-points, spin-polarised): 57 s on 16 vCPUs (AMD EPYC).", "r²SCAN single point with independent-particle optics, 2 runs (12 atoms, 200 k-points, spin-polarised): 47 s (1 k-point for the optics, 29 empty bands) and 6.8 min (55 empty bands, k·p interpolation between the k-points) on 4 vCPUs (AMD EPYC).", "Together these used 63 vCPU-minutes."]}}